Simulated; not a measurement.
{"formula": "Sr6BiO8", "space_group": "Fm-3m", "property": "electron–phonon coupling and superconductivity", "method": {"name": "An attempt at harmonic phonons and their coupling to the electrons by linear response in r²SCAN, without spin–orbit coupling", "program": "dft", "known_error": "In our tests, several metals that have been made had an imaginary phonon in PBEsol, and of the 48 that didn't, three had one in r²SCAN."}, "notes": ["The run wasn't on the structure given, but on the one to which it relaxes again in r²SCAN without moments.", "The remaining notes are on the crystal's structure and ground state.", "Without a U, r²SCAN can turn an insulating oxide or halide with moments into a metal.", "r²SCAN can give a metal moments that are too large, or that the real one lacks, and can choose the wrong order."], "caution": "The crystal's structure or ground state is in some doubt; see the notes after the results.", "structure": {"cell": {"a": 10.247}, "sites": [["Sr", "24d", 0, 0.25, 0.25], ["Bi", "4a", 0, 0, 0], ["O", "8c", 0.25, 0.25, 0.25], ["O", "24e", 0.2218, 0, 0]], "relaxed_in": "r²SCAN", "starting_structure": "a calculated one from the Alexandria database"}, "values": {"electron_phonon_coupling_lambda": null, "superconducting_temperature_K": null}, "ground_state": {"method": "r²SCAN", "program": "dft", "energy_above_hull_meV_per_atom": 34, "magnetic_order": "ferromagnetic", "kind_of_order_is_decided_in_this_method": false}, "notes_on_the_results": {"notes": ["No value is given. The ground state has moments, which a run in PBEsol didn't keep, and this calculation is of the crystal without them.", "In r²SCAN it has an imaginary harmonic phonon, of 28.4i meV at q = (1, 0, 0) in the reciprocal axes of the cell that is given. The crystal may distort, or be held by its atoms' own motion, or the functional may be wrong. In that phonon, O has 97% of the atoms' mean square displacement. Of the mean square motion between O and its nearest neighbours (Sr and Bi), 77% is along the bonds and the rest across them.", "The remaining notes are on the crystal's structure and ground state.", "The magnetic order is undecided, since no order with opposed spins was tried.", "The ground state's Fermi level lies about 1.0 eV above a gap of about 1.0 eV, with 1 electron between them for every 15 atoms, and about 0.5 eV below a gap of about 2.3 eV, with 1 hole between them for every 15 atoms.", "By the formula's charges, its Bi has a partly filled s shell, so in the real crystal those ions may split into two valences, and have no moments. In our tests the lowest forms of BaBiO₃, SrBiO₃ and BiO₂ had two Bi sites and no moments."]}, "run_times": {"this_property": ["r²SCAN single point, 2 runs (15 atoms): 9 s (4×4×4 k-mesh) and 10 s (7×7×7 k-mesh) on 4 vCPUs (AMD EPYC).", "r²SCAN relaxation (15 atoms, 5×5×5 k-mesh, 3 steps): 11 s on 4 vCPUs (AMD EPYC).", "r²SCAN DFPT electron–phonon coupling with its ground state, Boltzmann resistivity and Eliashberg equations, stopped early after an imaginary phonon (15 atoms, 4×4×4 k-mesh, 2×2×2 q-mesh): 1.9 min on 16 vCPUs (AMD EPYC).", "Together these used 33 vCPU-minutes."]}}